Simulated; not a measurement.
{"formula": "HgGaSBr", "space_group": "P3m1", "property": "relaxed structure and formation energy", "method": {"name": "r²SCAN+rVV10", "program": "our DFT code", "known_error": "On layered crystals in our tests, it missed measured formation enthalpies by 0.08 eV per atom and volumes by 1.9% on average. Its competing phases and elements may have used any of our builds. Put on one zero, their energies agreed within 0.13 meV per atom in nine of ten, but about one magnetic run in fifty ended in another state."}, "notes": ["A learned potential took the relaxation's first steps, and DFT finished it. No distortion of lower symmetry was looked for, except any that an order of spins or orbitals brings, so the crystal may be unstable against one.", "The values with spin–orbit coupling rest on a further run, with no atom moved. All the others leave it out. In our tests on six compounds, our DFT code and VASP differed by 0.01 eV per atom on average in the coupling's effect on the formation energy.", "The hull is built from a list of measured and predicted phases of these elements, in the same method. Most of those were relaxed by a learned potential and then loosely by DFT, which in a few left the potential's cell as it was.", "Our list of phases has no other structure of this formula, so none was compared.", "Without spin–orbit coupling, a narrow gap in r²SCAN+rVV10 of a compound of Sb, Te, Hg or Tl can be too wide as well as too narrow."], "caution": "Some of these results are doubtful; see the notes after them.", "structure": {"cell": {"a": 3.641, "c": 9.265}, "sites": [["Hg", "1a", 0, 0, 0], ["Ga", "1b", "1/3", "2/3", 0.4375], ["S", "1c", "2/3", "1/3", 0.3293], ["Br", "1b", "1/3", "2/3", 0.682]], "relaxed_in": "r²SCAN+rVV10", "before_relaxation": {"source": "a calculated one from the Alexandria database", "space_group": "Cm", "cell": {"a": 6.427, "b": 3.712, "c": 10.776, "beta": 100.8}, "sites": [["Hg", "2a", 0, 0, 0], ["Ga", "2a", 0.1957, 0, 0.5647], ["S", "2a", 0.559, 0, 0.6602], ["Br", "2a", 0.1271, 0, 0.3491]]}}, "values": {"formation_energy_eV_per_atom": -0.595, "energy_above_hull_meV_per_atom": 64, "cohesive_energy_eV_per_atom": 2.68, "band_gap_eV": 1.13, "gap_is_direct": false, "least_direct_gap_eV": 1.96, "density_g_per_cm3": 5.97, "volume_Å3_per_atom": 26.59, "magnetic_order": "none", "formation_energy_with_spin_orbit_eV_per_atom": -0.574, "band_gap_with_spin_orbit_eV": 1.12, "least_direct_gap_with_spin_orbit_eV": 1.85, "dimensions_of_bonding": 2, "is_polar": true, "nearest_neighbours_Å": {"Ga–Br": 2.27, "Ga–S": 2.33, "Hg–Br": 3.62}, "neighbours": {"Hg": "3 Br at 3.62 Å [HgBr₃, with angles of 60°]", "Ga": "1 Br at 2.27 Å and 3 S at 2.33 Å [GaBrS₃ tetrahedron, angles 103 to 115°]", "S": "3 Ga at 2.33 Å", "Br": "1 Ga at 2.27 Å and 3 Hg at 3.62 Å"}, "shortest_distances_of_other_pairs_Å": {"Hg–Hg": 3.64, "Ga–Ga": 3.64, "Hg–S": 3.71}, "lowest_mixture_of_other_formulas": [{"formula": "GaSBr", "space_group": "P2_1/c", "share_of_atoms": 0.75, "formation_energy_eV_per_atom": -0.879, "structure_is_from": "OQMD"}, {"formula": "Hg", "share_of_atoms": 0.25}], "energy_above_that_mixture_meV_per_atom": 64}, "notes_on_the_results": {"notes": ["The crystal's relaxation moved far from the starting structure.", "The crystal's relaxation began in space group Cm with 4 atoms in the primitive cell, and ended within 0.03 Å of the higher symmetry of space group P3m1.", "Through its 3 Br, Hg shares corners with 6 Hg (Hg–Br–Hg 60°) and 3 Ga. Through its 3 S and 1 Br, Ga shares corners with 3 Hg and 6 Ga (Ga–S–Ga 103°).", "The strongest bonds, judged by their lengths, form layers, and the shortest contact between those is Hg–S at 3.71 Å.", "The formation energy is relative to solid Hg, α-Ga, orthorhombic S₈ and solid Br₂.", "No moments survive from a start with parallel spins.", "The band gap is indirect, from a point near k = (0.32, 0.34, 0.5) to A. The least direct gap lies at M. Here k is in the reciprocal axes of the conventional cell."]}, "run_times": {"relaxation_and_ground_state": ["The learned potential PET-MAD, first guess at the structure, which DFT may not use (4 atoms): 12 s on 4 vCPUs (AMD EPYC).", "Our DFT code, r²SCAN+rVV10 single point, 2 runs (4 atoms, 72 k-points): 8 s and 13 s (spin-polarised) on 4 vCPUs (Intel Xeon).", "Our DFT code, r²SCAN+rVV10 relaxation, 2 runs (4 atoms): 16 s (98 k-points, 5 steps) and 19 s (72 k-points, 9 steps) on 4 vCPUs (Intel Xeon).", "Our DFT code, r²SCAN+rVV10 relaxation (4 atoms, 320 k-points, 3 steps): 11 s on 16 vCPUs (Intel Xeon).", "Our DFT code, r²SCAN+rVV10 single point with band energies, 3 runs (4 atoms, 98 k-points): from 10 s (bands at 15 k-points) to 19 s (bands at 165 k-points) on 4 vCPUs (Intel Xeon), summing to 40 s.", "Our DFT code, r²SCAN+rVV10+SOC single point with band energies (4 atoms, 72 k-points, bands at 10 k-points): 16 s on 4 vCPUs (Intel Xeon).", "Together these used 11 vCPU-minutes."]}}